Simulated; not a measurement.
{"material": "amorphous La₀.₇Ba₀.₃O₁.₃₅ on Si", "family": "amorphous insulators on silicon, germanium and other cubic channels", "design": {"channel": "Si", "host": "La", "guest": "Ba", "share": 0.3, "nitrogen": 0}, "what": "one cell of amorphous La₀.₇Ba₀.₃O₁.₃₅", "formula": "Ba12La28O54", "method": "Quenched from the melt with the learned potential PET-MAD, which also gave the vibrations, and relaxed with its cell in r²SCAN (our DFT code). The gap with vibrations is from one snapshot, so its difference from the gap at rest is noisy. A gap is at Γ. It passes over one filled level for every 20 anions, and up to as many empty ones that are spread over fewer than ten atoms. The optical permittivity is from r²SCAN in VASP.", "check_against_measurements": {"summary": "This method failed its check, against internal photoemission from one group on 12 channels and photoemission from seven groups on silicon. Between channels, a change in the insulator's conduction edge over the channel's valence edge was 0.68 eV off (root mean square), where 0.5 was allowed and predicting no change gives 0.70. A change of insulator was 0.69 eV off for electrons, against 0.64, and 0.87 for holes, against 0.92. Without silica, both were about twice as far off as predicting no change. Against internal photoemission, the conduction edges of insulators other than silica lay 0.5 eV too low on silicon, on average, and 0.5 eV too high on germanium. Barriers for holes were 0.7 eV too high on average, and Al₂O₃'s and HfO₂'s on silicon 0.9 to 2.3 eV too high. Nine of the alloy channels weren't compared, SiGe among them. The channel's gap, which the barrier for electrons subtracts, is unchecked, as are the density, the permittivity and the bonds.", "properties": {}}, "caveats": ["By our own rule, a cell is partly crystallised if its cations' strongest Bragg peak is over half a perfect crystal's. Glassy ones have 0.15 to 0.4 of it, and some lie between.", "The hybrid's gaps of these glasses can miss those of real films by about 2 eV either way. Silica's is 9.9 eV against a measured 8.9 (Afanas'ev and Stesmans, 2000)."], "quench_ps": 14.1, "partly_crystallised": false, "density_g_cm3": 5.585, "optical_permittivity_zz": 3.869, "gap_ev": {"r2scan": 3.202, "hse06": 4.171, "dielectric_dependent_pbe0": 4.975, "dielectric_dependent_pbe0_with_vibrations": 4.841}, "cations": {"Ba": {"anions_around": 5.667, "median_bond_angstrom": 2.725}, "La": {"anions_around": 5.571, "median_bond_angstrom": 2.408}}, "largest_force_left_ev_angstrom": 0.039, "structure_from_learned_potential": {"lattice_angstrom": [[12.493, 0.0, 0.0], [0.0, 12.493, 0.0], [0.0, 0.0, 12.493]], "sites_fractional": [["La", 0.1999, 0.2164, 0.3041], ["Ba", 0.0931, 0.167, 0.9268], ["O", 0.5711, 0.3364, 0.2796], ["Ba", 0.2918, 0.7658, 0.027], ["O", 0.377, 0.2458, 0.1878], ["O", 0.0784, 0.6552, 0.4396], ["O", 0.4597, 0.9744, 0.7705], ["La", 0.7001, 0.1334, 0.6631], ["O", 0.115, 0.5803, 0.2131], ["La", 0.7222, 0.0166, 0.4063], ["O", 0.8405, 0.6457, 0.3463], ["O", 0.5809, 0.0748, 0.5287], ["Ba", 0.7772, 0.7388, 0.1383], ["La", 0.4676, 0.9093, 0.2732], ["O", 0.5103, 0.1344, 0.0133], ["O", 0.5141, 0.7397, 0.5923], ["O", 0.1566, 0.6085, 0.9599], ["O", 0.924, 0.0733, 0.0305], ["O", 0.3732, 0.6666, 0.2035], ["La", 0.4904, 0.1551, 0.8343], ["Ba", 0.261, 0.4741, 0.8562], ["O", 0.7215, 0.251, 0.0622], ["La", 0.9771, 0.5192, 0.65], ["O", 0.973, 0.4002, 0.502], ["La", 0.909, 0.8443, 0.6467], ["O", 0.8647, 0.8265, 0.8357], ["La", 0.3323, 0.0936, 0.0841], ["O", 0.4877, 0.7476, 0.9501], ["O", 0.7942, 0.6953, 0.6328], ["La", 0.4738, 0.9188, 0.57], ["Ba", 0.7798, 0.4064, 0.9429], ["La", 0.8271, 0.994, 0.8893], ["La", 0.0276, 0.5331, 0.0516], ["La", 0.0476, 0.9722, 0.1444], ["O", 0.6501, 0.4809, 0.1012], ["O", 0.134, 0.8708, 0.2936], ["O", 0.0836, 0.1268, 0.4163], ["La", 0.7201, 0.0876, 0.1295], ["O", 0.9945, 0.3669, 0.9828], ["O", 0.8492, 0.0239, 0.7045], ["La", 0.9665, 0.8007, 0.3738], ["La", 0.5382, 0.318, 0.098], ["La", 0.2182, 0.7005, 0.3097], ["O", 0.3519, 0.8237, 0.4088], ["O", 0.8222, 0.8704, 0.4729], ["O", 0.7063, 0.916, 0.0349], ["Ba", 0.0602, 0.7779, 0.885], ["O", 0.42, 0.9266, 0.0921], ["O", 0.5902, 0.8632, 0.4123], ["O", 0.3037, 0.1309, 0.896], ["O", 0.5906, 0.0558, 0.268], ["O", 0.6141, 0.5434, 0.4613], ["La", 0.5457, 0.9226, 0.9507], ["La", 0.9174, 0.2484, 0.4041], ["La", 0.5195, 0.6101, 0.082], ["O", 0.4162, 0.4609, 0.0505], ["O", 0.3973, 0.5258, 0.7113], ["O", 0.2784, 0.7777, 0.7991], ["O", 0.8519, 0.3882, 0.2907], ["O", 0.8284, 0.4844, 0.7547], ["Ba", 0.9402, 0.2598, 0.1417], ["La", 0.4767, 0.1982, 0.3581], ["La", 0.2098, 0.9695, 0.4343], ["La", 0.4597, 0.6874, 0.7659], ["La", 0.2642, 0.9653, 0.7881], ["O", 0.5999, 0.6576, 0.2529], ["O", 0.6581, 0.0579, 0.841], ["O", 0.8742, 0.6165, 0.9913], ["O", 0.1468, 0.1387, 0.1348], ["O", 0.0865, 0.0207, 0.7854], ["O", 0.8288, 0.1159, 0.2789], ["O", 0.8145, 0.1565, 0.5187], ["O", 0.0218, 0.7012, 0.7015], ["La", 0.7835, 0.6548, 0.8207], ["Ba", 0.3001, 0.4527, 0.2215], ["Ba", 0.1945, 0.7265, 0.6064], ["La", 0.7078, 0.7144, 0.4757], ["O", 0.1632, 0.9237, 0.0126], ["O", 0.349, 0.0505, 0.3161], ["O", 0.6133, 0.5949, 0.8223], ["O", 0.0596, 0.8918, 0.5316], ["O", 0.2917, 0.9577, 0.6011], ["O", 0.5976, 0.2723, 0.736], ["Ba", 0.2861, 0.4313, 0.5578], ["Ba", 0.0174, 0.0955, 0.616], ["O", 0.0848, 0.352, 0.2747], ["Ba", 0.6135, 0.4627, 0.6636], ["La", 0.6903, 0.4817, 0.2924], ["La", 0.9927, 0.5089, 0.3488], ["La", 0.4724, 0.6593, 0.4011], ["O", 0.3306, 0.2855, 0.4205], ["O", 0.3169, 0.5681, 0.4122], ["O", 0.9188, 0.8534, 0.2039], ["O", 0.1413, 0.4695, 0.6967]]}, "structure_after_r2scan": {"lattice_angstrom": [[12.419, 0.218, -0.068], [0.218, 12.221, -0.173], [-0.068, -0.173, 12.547]], "sites_fractional": [["La", 0.1916, 0.2398, 0.2888], ["Ba", 0.0893, 0.2083, 0.9031], ["O", 0.5491, 0.3583, 0.2732], ["Ba", 0.2965, 0.7586, 0.0211], ["O", 0.3768, 0.2313, 0.1859], ["O", 0.0786, 0.6852, 0.4218], ["O", 0.4467, 0.9624, 0.7841], ["La", 0.7075, 0.1513, 0.6861], ["O", 0.0394, 0.6509, 0.1948], ["La", 0.7145, 0.0331, 0.434], ["O", 0.8373, 0.6562, 0.3401], ["O", 0.5754, 0.0983, 0.5623], ["Ba", 0.8157, 0.7171, 0.1236], ["La", 0.4764, 0.9002, 0.281], ["O", 0.5021, 0.1183, 0.0017], ["O", 0.4594, 0.7421, 0.5971], ["O", 0.184, 0.5681, 0.9649], ["O", 0.9174, 0.0723, 0.0327], ["O", 0.3628, 0.6502, 0.193], ["La", 0.4827, 0.1507, 0.8273], ["Ba", 0.299, 0.4244, 0.8685], ["O", 0.7257, 0.232, 0.0883], ["La", 0.9951, 0.4704, 0.6808], ["O", 0.0221, 0.4118, 0.503], ["La", 0.9149, 0.8355, 0.6359], ["O", 0.8836, 0.8166, 0.822], ["La", 0.3265, 0.0835, 0.0713], ["O", 0.4864, 0.7351, 0.9494], ["O", 0.7832, 0.709, 0.628], ["La", 0.4646, 0.9327, 0.59], ["Ba", 0.763, 0.4015, 0.936], ["La", 0.8351, 0.9854, 0.8808], ["La", 0.0426, 0.5146, 0.0566], ["La", 0.0568, 0.975, 0.1181], ["O", 0.6889, 0.5155, 0.1086], ["O", 0.1308, 0.8892, 0.2757], ["O", 0.0929, 0.1512, 0.4104], ["La", 0.7576, 0.0472, 0.1524], ["O", 0.9596, 0.3578, 0.9869], ["O", 0.8491, 0.0171, 0.6943], ["La", 0.962, 0.8285, 0.3543], ["La", 0.5492, 0.289, 0.096], ["La", 0.2076, 0.7069, 0.2891], ["O", 0.3354, 0.8204, 0.3943], ["O", 0.8194, 0.8784, 0.4692], ["O", 0.7207, 0.8969, 0.0226], ["Ba", 0.0702, 0.7293, 0.8707], ["O", 0.4277, 0.9173, 0.1008], ["O", 0.5826, 0.8786, 0.4415], ["O", 0.2997, 0.1515, 0.8913], ["O", 0.602, 0.0491, 0.2787], ["O", 0.6154, 0.5461, 0.4659], ["La", 0.552, 0.9159, 0.9535], ["La", 0.9183, 0.2553, 0.4194], ["La", 0.5271, 0.6115, 0.0909], ["O", 0.4492, 0.4463, 0.0416], ["O", 0.3801, 0.5069, 0.7058], ["O", 0.2646, 0.7734, 0.7967], ["O", 0.8565, 0.3973, 0.3137], ["O", 0.8221, 0.4652, 0.7425], ["Ba", 0.9234, 0.2625, 0.149], ["La", 0.4728, 0.201, 0.3552], ["La", 0.2106, 0.9825, 0.426], ["La", 0.4412, 0.6743, 0.7666], ["La", 0.2477, 0.9659, 0.7999], ["O", 0.5832, 0.677, 0.274], ["O", 0.6578, 0.0424, 0.8329], ["O", 0.905, 0.6098, 0.9608], ["O", 0.1412, 0.1422, 0.1343], ["O", 0.0714, 0.0318, 0.7918], ["O", 0.833, 0.1193, 0.3129], ["O", 0.8111, 0.1943, 0.5415], ["O", 0.0351, 0.6585, 0.6885], ["La", 0.7861, 0.649, 0.8035], ["Ba", 0.3366, 0.4475, 0.2288], ["Ba", 0.2017, 0.7376, 0.5838], ["La", 0.7056, 0.7235, 0.4612], ["O", 0.1948, 0.9374, 0.9948], ["O", 0.3599, 0.0523, 0.334], ["O", 0.6144, 0.5944, 0.8007], ["O", 0.0561, 0.9067, 0.522], ["O", 0.2811, 0.971, 0.6041], ["O", 0.6066, 0.2844, 0.7866], ["Ba", 0.2514, 0.4205, 0.5544], ["Ba", 0.0215, 0.0997, 0.6184], ["O", 0.105, 0.4029, 0.2313], ["Ba", 0.6163, 0.4519, 0.6562], ["La", 0.6879, 0.4867, 0.2961], ["La", 0.9933, 0.5308, 0.351], ["La", 0.4549, 0.6545, 0.4238], ["O", 0.3266, 0.3037, 0.4076], ["O", 0.2956, 0.5722, 0.4163], ["O", 0.895, 0.8997, 0.1952], ["O", 0.1277, 0.3583, 0.7486]]}, "run_times": ["r²SCAN and HSE06 on the channel's crystal in our DFT code (8 atoms): 26 s on 16 vCPUs (Intel Xeon).", "melt, quench and vibrations of the glass with PET-MAD, 6 runs (94 atoms): 910 to 2,899 s each on 4 vCPUs (AMD EPYC, Intel Xeon).", "r²SCAN relaxation of the glass in our DFT code, 6 runs (94 atoms): 314 to 965 s each on 16 vCPUs (AMD EPYC, Intel Xeon).", "levels of the glass in our DFT code, once with HSE06 and twice with dielectric-dependent PBE0, 6 runs (94 atoms): 373 to 571 s each on 16 vCPUs (AMD EPYC, Intel Xeon).", "melt and quench of the insulator on the channel with PET-MAD, 10 runs (205 atoms): 444 to 1,368 s each on 16 vCPUs (AMD EPYC, Intel Xeon).", "r²SCAN relaxation of the stack in our DFT code, 10 runs (205 atoms): 143 to 849 s each on 16 vCPUs (AMD EPYC, Intel Xeon)."]}